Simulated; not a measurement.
{"formula": "LuScO3", "space_group": "P6_3cm", "property": "Raman spectrum", "method": {"name": "harmonic modes at Γ, from force constants, Born charges and Raman tensors by perturbation theory in r²SCAN, with Placzek's formula for a powder's areas at 532 nm and 300 K, off resonance", "program": "The DFT code, with our own scripts for the modes, their symmetries and their areas", "known_error": "In our tests on 40 insulators, half of 110 measured Raman lines were met within 1.4%, and nine in ten within 7%; the line of largest area was the one that is measured strongest in 8 of 10 crystals (whose spectra we took from memory), and no efficiency was set against a measured one."}, "notes": ["Strongest means of largest area. Widths aren't calculated, and a narrow line may stand taller.", "Only a few kinds of bond are examined in naming a mode's motion, so it may also stretch others.", "Polar modes are given at their transverse frequencies, with only the Raman area that is scattered within about 15 cm⁻¹ of those. Their longitudinal and oblique waves scatter at other frequencies, and are left out of the lines, the total and the shares.", "Stability away from Γ wasn't calculated.", "The remaining notes are on the crystal's structure and ground state.", "The gap in r²SCAN is typically 20 to 30% too narrow, by our tests."], "values": {"lines_allowed_by_symmetry": 38, "strongest_line_cm-1": 533, "strongest_line_percent_of_area": 30, "strongest_line_efficiency_1e-9_per_cm_per_sr": 110, "total_efficiency_1e-9_per_cm_per_sr": 360, "lines": [{"frequency_cm-1": 67, "symmetry": "E2", "area_percent_of_strongest": "<1", "kinetic_energy_and_motion": "Lu 91%"}, {"frequency_cm-1": 107, "symmetry": "A1", "area_percent_of_strongest": 24, "kinetic_energy_and_motion": "Lu 95%"}, {"frequency_cm-1": 116, "symmetry": "E2", "area_percent_of_strongest": 34, "kinetic_energy_and_motion": "Sc 77%, O 21%"}, {"frequency_cm-1": 125, "symmetry": "E1", "area_percent_of_strongest": "<1", "kinetic_energy_and_motion": "Sc 56%, Lu 31%"}, {"frequency_cm-1": 139, "symmetry": "E2", "area_percent_of_strongest": 2, "kinetic_energy_and_motion": "Lu 89%"}, {"frequency_cm-1": 145, "symmetry": "E1", "area_percent_of_strongest": "<1", "kinetic_energy_and_motion": "Lu 86%"}, {"frequency_cm-1": 158, "symmetry": "E1", "area_percent_of_strongest": 1, "kinetic_energy_and_motion": "Lu 99%"}, {"frequency_cm-1": 161, "symmetry": "E2", "area_percent_of_strongest": "<1", "kinetic_energy_and_motion": "Lu 98%"}, {"frequency_cm-1": 190, "symmetry": "A1", "area_percent_of_strongest": 15, "kinetic_energy_and_motion": "O 63%, Lu 29%"}, {"frequency_cm-1": 246, "symmetry": "A1", "area_percent_of_strongest": 34, "kinetic_energy_and_motion": "O 91%"}, {"frequency_cm-1": 264, "symmetry": "E2", "area_percent_of_strongest": "<1", "kinetic_energy_and_motion": "O 49%, Sc 47%"}, {"frequency_cm-1": 265, "symmetry": "E1", "area_percent_of_strongest": 6, "kinetic_energy_and_motion": "O 48%, Sc 44%"}, {"frequency_cm-1": 270, "symmetry": "E1", "area_percent_of_strongest": 2, "kinetic_energy_and_motion": "O 55%, Sc 42%"}, {"frequency_cm-1": 275, "symmetry": "E2", "area_percent_of_strongest": 3, "kinetic_energy_and_motion": "Sc 56%, O 36%"}, {"frequency_cm-1": 288, "symmetry": "E1", "area_percent_of_strongest": 3, "kinetic_energy_and_motion": "O 54%, Sc 39%"}, {"frequency_cm-1": 289, "symmetry": "E2", "area_percent_of_strongest": "<1", "kinetic_energy_and_motion": "O 77%, Sc 17%"}, {"frequency_cm-1": 345, "symmetry": "A1", "area_percent_of_strongest": 2, "kinetic_energy_and_motion": "Sc 85%"}, {"frequency_cm-1": 356, "symmetry": "E1", "area_percent_of_strongest": 12, "kinetic_energy_and_motion": "O 67%, Sc 33%"}, {"frequency_cm-1": 358, "symmetry": "E2", "area_percent_of_strongest": 3, "kinetic_energy_and_motion": "O 78%, Sc 22%"}, {"frequency_cm-1": 374, "symmetry": "E2", "area_percent_of_strongest": 2, "kinetic_energy_and_motion": "O 72%, Sc 27%"}, {"frequency_cm-1": 382, "symmetry": "E1", "area_percent_of_strongest": 11, "kinetic_energy_and_motion": "O 91%"}, {"frequency_cm-1": 403, "symmetry": "A1", "area_percent_of_strongest": 3, "kinetic_energy_and_motion": "O 54%, Sc 45%; stretches Sc–O"}, {"frequency_cm-1": 407, "symmetry": "E1", "area_percent_of_strongest": 12, "kinetic_energy_and_motion": "O 92%"}, {"frequency_cm-1": 409, "symmetry": "A1", "area_percent_of_strongest": 4, "kinetic_energy_and_motion": "O 87%"}, {"frequency_cm-1": 411, "symmetry": "E2", "area_percent_of_strongest": 3, "kinetic_energy_and_motion": "O 95%"}, {"frequency_cm-1": 432, "symmetry": "A1", "area_percent_of_strongest": 1, "kinetic_energy_and_motion": "O 75%, Sc 22%"}, {"frequency_cm-1": 461, "symmetry": "E2", "area_percent_of_strongest": "<1", "kinetic_energy_and_motion": "O 97%; stretches Sc–O"}, {"frequency_cm-1": 464, "symmetry": "E1", "area_percent_of_strongest": 5, "kinetic_energy_and_motion": "O 97%; stretches Sc–O"}, {"frequency_cm-1": 482, "symmetry": "E2", "area_percent_of_strongest": 3, "kinetic_energy_and_motion": "O 89%; stretches Sc–O"}, {"frequency_cm-1": 488, "symmetry": "E1", "area_percent_of_strongest": 3, "kinetic_energy_and_motion": "O 88%; stretches Sc–O"}, {"frequency_cm-1": 511, "symmetry": "E1", "area_percent_of_strongest": 4, "kinetic_energy_and_motion": "O 90%; stretches Sc–O"}, {"frequency_cm-1": 520, "symmetry": "E2", "area_percent_of_strongest": 12, "kinetic_energy_and_motion": "O 91%; stretches Sc–O"}, {"frequency_cm-1": 533, "symmetry": "E2", "area_percent_of_strongest": 100, "kinetic_energy_and_motion": "O 84%, Sc 16%; stretches Sc–O"}, {"frequency_cm-1": 536, "symmetry": "E1", "area_percent_of_strongest": "<1", "kinetic_energy_and_motion": "O 84%, Sc 16%; stretches Sc–O"}, {"frequency_cm-1": 538, "symmetry": "A1", "area_percent_of_strongest": "<1", "kinetic_energy_and_motion": "O 93%"}, {"frequency_cm-1": 635, "symmetry": "E2", "area_percent_of_strongest": "<1", "kinetic_energy_and_motion": "O 100%; stretches Sc–O"}, {"frequency_cm-1": 636, "symmetry": "E1", "area_percent_of_strongest": "<1", "kinetic_energy_and_motion": "O 100%; stretches Sc–O"}, {"frequency_cm-1": 645, "symmetry": "A1", "area_percent_of_strongest": 28, "kinetic_energy_and_motion": "O 100%; stretches Sc–O"}], "optical_modes_by_where_symmetry_allows_them": {"Raman": "15E2", "Raman and infrared": "9A1 + 14E1", "neither Raman nor infrared": "5A2 + 5B1 + 10B2"}, "mean_electronic_permittivity": 4.05}, "structure": {"cell": {"a": 6.082, "c": 12.086}, "sites": [["Lu", "2a", 0, 0, 0], ["Lu", "4b", "1/3", "2/3", 0.0393], ["Sc", "6c", 0.3336, 0, 0.2729], ["O", "2a", 0, 0, 0.3013], ["O", "4b", "1/3", "2/3", 0.2504], ["O", "6c", 0.3055, 0, 0.1037], ["O", "6c", 0.3623, 0, 0.4405]], "relaxed_in": "r²SCAN", "starting_structure": "a calculated one from the Materials Project"}, "ground_state": {"method": "r²SCAN", "program": "dft", "energy_above_hull_meV_per_atom": 45, "magnetic_order": "none"}, "notes_on_the_results": {"notes": ["For the three strongest lines, the sites with at least 15% of the kinetic energy are: O2 (41%), O1 (24%) and Sc (16%) in the E2 line at 533 cm⁻¹; O1 (38%), O4 (35%) and O3 (17%) in the A1 line at 246 cm⁻¹; Sc (77%) in the E2 line at 116 cm⁻¹. An element's sites are numbered in the structure's order."]}, "run_times": {"this_property": ["r²SCAN DFPT Γ-point phonons, permittivity and Born charges with their ground state (30 atoms, 32 k-points, further k-points of its own for the field's response): 5.2 min on 4 vCPUs (Intel Xeon 6975P-C).", "r²SCAN DFPT Raman tensors and χ⁽²⁾ with their ground state (30 atoms, 18 k-points, 32-point k-mesh for the density and further k-points of its own for the field's response): 69 s on 16 vCPUs (AMD EPYC).", "Together these used 39 vCPU-minutes."]}}